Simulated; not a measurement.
{"formula": "SrAu3In3", "space_group": "Pmmn", "property": "Mössbauer parameters", "of": {"nucleus": "197Au"}, "method": {"name": "r²SCAN", "program": "dft", "known_error": "Those of linear gold(I) were 11 to 38% too small, and those of square-planar gold(III) up to 1.9 mm/s off, most of all where the measured one is near zero."}, "notes": ["Spin–orbit coupling is left out, which can move the gradients at and beside Au and In. In our tests it moved some heavy elements' by next to nothing, and Bi's in Bi₂Se₃ by over half.", "The line was fitted to shifts from −1.47 to +2.45 mm/s, so one outside that range may be further off."], "caution": "Some of these results are doubtful; see the notes after them.", "values": {"sites": {"Au1": {"isomer_shift_mm_per_s": null, "quadrupole_splitting_mm_per_s": 1.15, "Vzz_1e21_V_per_m2": 10.1, "asymmetry": 0.67, "Vzz_axis": "along c (towards a neighbouring In)"}, "Au2": {"isomer_shift_mm_per_s": null, "quadrupole_splitting_mm_per_s": 2.53, "Vzz_1e21_V_per_m2": 23.5, "asymmetry": 0.3, "Vzz_axis": "at 86° to its shortest bond (to In)"}}}, "structure": {"origin_choice": 2, "cell": {"a": 4.57, "b": 7.838, "c": 9.171}, "sites": [["Sr", "2a", 0.25, 0.25, 0.2275], ["Au", "2b", 0.25, 0.75, 0.4517], ["Au", "4e", 0.25, 0.0202, 0.91], ["In", "2b", 0.25, 0.75, 0.131], ["In", "4e", 0.25, 0.053, 0.6145]], "relaxed_in": "r²SCAN", "starting_structure": "a calculated one from the Materials Project"}, "ground_state": {"method": "r²SCAN", "program": "dft", "energy_above_hull_meV_per_atom": 0, "magnetic_order": "none"}, "notes_on_the_results": {"notes": ["The parameters are for atoms at rest. Velocities are for the γ ray of 77.3 keV. The splitting has the sign of eQVzz, for the ground level's tabulated quadrupole moment Q of +547 mb (Stone, IAEA, INDC(NDS)-0833, 2021). A site's number counts its element's sites in the structure's order.", "At Au1 the isomer shift comes out as +3.69 mm/s.", "At Au1, a coarser mesh of k-points changes the quadrupole splitting by 0.10 mm/s.", "At Au2 the isomer shift comes out as +3.74 mm/s.", "By Löwdin's projections in the DFT code, Au1's d orbitals hold 9.61 electrons, and dxy + dx²−y² − (dxz + dyz)/2 − dz² is −0.03, with z along the axis of Vzz; Au2's d orbitals hold 9.68 electrons, and dxy + dx²−y² − (dxz + dyz)/2 − dz² is −0.03, with z along the axis of Vzz. These counts move charge from anions to cations, so they compare only between sites with like neighbours, and to about 0.03 electron. A positive imbalance makes Vzz more positive, but uneven p orbitals, which aren't counted, often outweigh it.", "The isomer shift is against a source in Pt, from the density at the nucleus by a straight line that is fitted to the measured shifts of 12 sites. It misses those by nearly a fifth of their range, so the shift isn't given as a value."]}, "run_times": {"this_property": ["r²SCAN single point with electric field gradients (14 atoms, 588 k-points): 63 s on 4 vCPUs (Intel Xeon).", "r²SCAN single point with electric field gradients on a coarser k-mesh as a check (14 atoms, 280 k-points): 43 s on 4 vCPUs (Intel Xeon).", "r²SCAN single point (14 atoms, 280 k-points): 14 s on 16 vCPUs (AMD EPYC).", "Together these used 11 vCPU-minutes."]}}